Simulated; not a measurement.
{"formula": "TiFe6Al6", "space_group": "Immm", "property": "surface energy and work function", "of": {"face": "(0 1 0)", "terminations": ["TiAl4, with Al at 1.45 Å beneath it as cut", "Al, with 6 Fe at 0.65 Å beneath it as cut"]}, "method": {"name": "r²SCAN on a slab", "program": "dft", "known_error": "In our r²SCAN tests on four faces of Fe and Ni, work functions were 0.25 to 1.0 eV too low, and Fe's mean surface energy matched measurement; other magnets' are untested."}, "notes": ["The slab was started in the crystal's magnetic order, and no other was tried at the face.", "The surface stress is rough: in our test on one face of a metal, it went from 0.8 to 1.9 N/m with the mesh and the thickness.", "The moments are sizes, for each element's outermost atoms, however deep those lie. Each is within a sphere whose radius is about 0.4 of its atom's shortest bond, so a change in that bond at the face changes the value by that alone.", "The cut breaks 29.0 Fe–Al (2.51 to 2.56 Å), 16.9 Al–Al (2.91 to 3.15 Å), 14.5 Ti–Fe (3.18 to 3.23 Å) and 2.4 Ti–Al (2.76 Å) bonds per nm², for the two new faces together.", "The slab's two sides differ, so its energy and stress are their means, and any pair of numbers is in the order of the terminations.", "The slab is bare and stoichiometric. A learned potential (PET-OMat) chose its cut and starting positions, from which r²SCAN relaxed it, with its middle held. A reconstruction may have been missed, and no other thickness was tried.", "The remaining notes are on the crystal's structure and ground state.", "r²SCAN can give a metal moments that are too large, or that the real one lacks, and can choose the wrong order."], "values": {"mean_surface_energy_J_per_m2": 2.05, "work_function_eV": [4.66, 4.69], "mean_tensile_surface_stress_averaged_over_directions_N_per_m": 1.7, "outer_atoms_move_out_from_slab_middle_A": [{"Al": 0.05, "Ti": -0.36}, {"Al": 0.23}], "moment_within_spheres_of_topmost_atoms_μB": [{"Fe": 2.21}, {"Fe": 2.52}], "their_moment_within_spheres_in_the_crystal_μB": [{"Fe": 2.15}, {"Fe": 2.15}]}, "structure": {"cell": {"a": 4.896, "b": 8.423, "c": 8.46}, "sites": [["Ti", "2a", 0, 0, 0], ["Fe", "4h", 0, 0.2584, 0.5], ["Fe", "8k", 0.25, 0.25, 0.25], ["Al", "4g", 0, 0.3275, 0], ["Al", "4i", 0, 0, 0.3402], ["Al", "4j", 0.5, 0, 0.1779]], "relaxed_in": "r²SCAN", "starting_structure": "a calculated one, made by putting other elements into a structure from the Materials Project or the Crystallography Open Database and relaxing it with the learned potential PET-OMat", "slab": {"atoms": 39, "thickness_A": 12.6, "surface_cell": {"a": 4.9, "b": 8.46, "gamma": 90.0}}}, "ground_state": {"method": "r²SCAN", "program": "dft", "energy_above_hull_meV_per_atom": 0, "magnetic_order": "ferromagnetic"}, "run_times": {"this_property": ["The learned potential PET-OMat, first guess at the structure, which DFT may not use (13 atoms): 9 s on 4 vCPUs (Intel Xeon).", "The learned potential PET-OMat, screening and relaxations of candidate slabs, 3 runs (at most 96 atoms): from 68 s (1 face) to 3.2 min (12 faces) on 16 vCPUs (AMD EPYC), summing to 6.0 min.", "r²SCAN relaxation in a fixed cell, 4 runs (spin-polarised, cell with vacuum): from 89 s (39 atoms, 40 k-points, 5 steps) to 2.6 min (39 atoms, 36 k-points, 6 steps) on 16 vCPUs, summing to 7.8 min.", "r²SCAN single point, 8 runs (spin-polarised): from 1.7 min (52 atoms, 60 k-points, cell with vacuum) to 5.7 min (26 atoms, 660 k-points) on 16 vCPUs, summing to 22 min.", "Together these used 9.6 vCPU-hours.", "These runs were for 4 cuts of its faces together."]}}